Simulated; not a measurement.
{"formula": "Ba4SbAsBr2", "space_group": "P2/m", "property": "relaxed structure and formation energy", "method": {"name": "r²SCAN+rVV10", "program": "dft"}, "notes": ["A learned potential took the relaxation's first steps, and DFT finished it. No distortion of lower symmetry was looked for, except any that an order of spins or orbitals brings, so the crystal may be unstable against one.", "The values with spin–orbit coupling rest on a further run, with no atom moved. All the others leave it out.", "The hull is built from a list of measured and predicted phases of these elements, in the same method. Most of those were relaxed by a learned potential and then loosely by DFT, which in a few left the potential's cell as it was.", "A label such as Ba1 counts that element's sites, in the structure's order.", "The formation energy is relative to bcc Ba, rhombohedral Sb, grey As and solid Br₂.", "Our list of phases has no other structure of this formula, so none was compared.", "Without spin–orbit coupling, a narrow gap in r²SCAN+rVV10 of a compound of Sb, Te, Hg or Tl can be too wide as well as too narrow."], "values": {"formation_energy_eV_per_atom": -1.834, "energy_above_hull_meV_per_atom": 23, "cohesive_energy_eV_per_atom": 4.05, "band_gap_eV": 1.07, "gap_is_direct": true, "least_direct_gap_eV": 1.07, "density_g_per_cm3": 4.71, "volume_Å3_per_atom": 39.88, "magnetic_order": "none", "formation_energy_with_spin_orbit_eV_per_atom": -1.834, "band_gap_with_spin_orbit_eV": 0.99, "least_direct_gap_with_spin_orbit_eV": 0.99, "dimensions_of_bonding": 3, "is_polar": false, "nearest_neighbours_Å": {"Ba–As": 3.26, "Ba–Sb": 3.37, "Ba–Br": 3.47}, "neighbours": {"Ba1": "2 As at 3.28 Å, 1 Sb at 3.38 Å and 3 Br (1 at 3.47 and 2 at 3.56 Å)", "Ba2": "1 As at 3.26 Å, 2 Sb at 3.37 Å and 3 Br (2 at 3.47 and 1 at 3.58 Å) [BaAsBr₃, with angles of 88, 89, 90 and 177°]", "Sb": "6 Ba (4 at 3.37 and 2 at 3.38 Å) [octahedron, angles 84 to 96°]", "As": "6 Ba (2 at 3.26 and 4 at 3.28 Å)", "Br1": "6 Ba (4 at 3.56 and 2 at 3.58 Å)", "Br2": "6 Ba at 3.47 Å"}, "lowest_mixture_of_other_formulas": [{"formula": "Ba2AsBr", "space_group": "R-3m", "share_of_atoms": 0.5, "formation_energy_eV_per_atom": -1.892, "structure_is_from": "OQMD"}, {"formula": "Ba5Sb3Br", "space_group": "P6_3/mcm", "share_of_atoms": 0.375, "formation_energy_eV_per_atom": -1.577, "structure_is_by_analogy": true}, {"formula": "BaBr2", "space_group": "Pnma", "share_of_atoms": 0.125, "formation_energy_eV_per_atom": -2.556, "structure_is_from": "the Materials Project"}], "energy_above_that_mixture_meV_per_atom": 23}, "structure": {"cell": {"a": 8.23, "b": 4.877, "c": 8.463, "beta": 110.06}, "sites": [["Ba", "2m", 0.2254, 0, 0.7335], ["Ba", "2n", 0.2296, 0.5, 0.253], ["Sb", "1a", 0, 0, 0], ["As", "1f", 0, 0.5, 0.5], ["Br", "1e", 0.5, 0.5, 0], ["Br", "1g", 0.5, 0, 0.5]], "relaxed_in": "r²SCAN+rVV10", "before_relaxation": {"source": "a calculated one from the Alexandria database", "space_group": "P2/m", "cell": {"a": 8.491, "b": 4.884, "c": 8.567, "beta": 109.58}, "sites": [["Ba", "2m", 0.2206, 0, 0.7319], ["Ba", "2n", 0.2255, 0.5, 0.2546], ["Sb", "1a", 0, 0, 0], ["As", "1f", 0, 0.5, 0.5], ["Br", "1e", 0.5, 0.5, 0], ["Br", "1g", 0.5, 0, 0.5]]}}, "notes_on_the_results": {"notes": ["Through its 2 As and 3 Br, Ba1 shares edges with 8 Ba, and corners with 9 Ba (Ba–As/Br–Ba 87 to 180°). Through its 1 As and 3 Br, Ba2 shares edges with 5 Ba, and corners with 10 Ba (Ba–As/Br–Ba 87 to 180°). That count leaves out Sb.", "No moments survive from a start with parallel spins.", "The band gap is direct, at Γ."], "on_the_method": {"known_error": "On compounds with a large volume per atom in our tests, it missed measured formation enthalpies by 0.06 eV per atom and volumes by 1.7% on average. Its competing phases and elements may have used any of our builds. Put on one zero, their energies agreed within 0.13 meV per atom in nine of ten, but about one magnetic run in fifty ended in another state."}}, "run_times": {"relaxation_and_ground_state": ["The learned potential PET-MAD, first guess at the structure, which DFT may not use (8 atoms): 14 s on 4 vCPUs (Intel Xeon).", "r²SCAN+rVV10 single point, 2 runs (8 atoms): 8 s (16 k-points) and 23 s (32 k-points, spin-polarised) on 4 vCPUs (Intel Xeon).", "r²SCAN+rVV10 relaxation (8 atoms, 32 k-points, 6 steps): 13 s on 4 vCPUs (AMD EPYC).", "r²SCAN+rVV10 relaxation (8 atoms, 120 k-points, 4 steps): 9 s on 16 vCPUs (Intel Xeon).", "r²SCAN+rVV10 single point with band energies (8 atoms, 32 k-points, bands at 88 k-points): 9 s on 16 vCPUs (Intel Xeon).", "r²SCAN+rVV10 single point with band energies (8 atoms, 32 k-points, bands at 24 k-points): 20 s on 4 vCPUs (Intel Xeon).", "r²SCAN+rVV10+SOC single point with band energies (8 atoms, 16 k-points, bands at 12 k-points): 6 s on 16 vCPUs (Intel Xeon).", "Together these used 12 vCPU-minutes."]}}